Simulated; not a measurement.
{"formula": "HoN", "space_group": "Fm-3m", "property": "relaxed structure and ground state", "method": {"name": "HSEsol", "program": "our DFT code", "in_general": "The crystal is relaxed with density functional theory in our DFT code, a plane-wave PAW code, using HSEsol, a hybrid of PBEsol with a quarter of exact exchange at short range, with spin. DFT starts from a learned potential's guess (PET-MAD or PET-OMat) where that lies near the starting structure, and from the starting structure too where the guess goes far. A few collinear magnetic orders are tried wherever a moment survives, and the relaxation keeps the starting symmetry unless such an order lowers it. All this is at 0 K, for perfectly ordered crystals, without zero-point energy, spin–orbit coupling, a Hubbard U or long-range dispersion forces. Here r²SCAN relaxes each crystal first and searches its magnetic orders. HSEsol then relaxes it again on a coarser k-mesh, and its energy is corrected to the usual mesh by the change that r²SCAN shows between the two. In HSE06, where we tested it, that leaves an error of about 2 meV per atom in an insulator, and up to 20 in a metal. Where both functionals give a crystal no moments and a gap of over 0.15 eV, and r²SCAN shows that the coarser mesh displaces its structure, that is corrected in the same way.", "caveats": ["Holding 4f in the core can leave false steps in formation energy against La and Lu, which keep it in the valence. We haven't measured them in HSEsol. A frozen 4f shell overstates the lanthanides' contraction. In our r²SCAN tests against measured cells, insulators' volumes were typically 2% too large with Pr or Nd and 1 to 2% too small with Dy to Tm, against 0.5% too large with Y, La or Lu.", "HSEsol keeps HSE06's screening length, which HSE06's authors chose partly by its agreement with 13 solids' measured band gaps, and this crystal may have been among them.", "Our PAW files hold the 4f electrons of Ho in the core, as those of a trivalent ion, so its 4f moments and levels are left out unless a method treats that shell by name."]}, "notes": ["Ho is calculated as trivalent, with its 4f electrons held in the core, so their moment and levels are left out. Its PAW file is pslibrary's, regenerated by Quantum ESPRESSO 7.5's atomic code with an added f projector that was set by agreement with VASP.", "Holding 4f in the core can leave false steps in formation energy against La and Lu, which keep it in the valence. We haven't measured them in HSEsol. A frozen 4f shell overstates the lanthanides' contraction. In our r²SCAN tests against measured cells, insulators' volumes were typically 2% too large with Pr or Nd and 1 to 2% too small with Dy to Tm, against 0.5% too large with Y, La or Lu."], "values": {"volume_Å3_per_atom": 13.94, "density_g_per_cm3": 10.66, "formation_energy_eV_per_atom": -1.98, "band_gap_eV": 0.75, "least_direct_gap_eV": 1.2, "magnetic_order_without_4f_moments": "none"}, "structure": {"cell": {"a": 4.813}, "sites": [["Ho", "4a", 0, 0, 0], ["N", "4b", 0.5, 0.5, 0.5]], "relaxed_in": "HSEsol", "starting_structure": "a measured one from the Crystallography Open Database", "before_relaxation": {"space_group": "Fm-3m", "cell": {"a": 4.87}, "sites": [["Ho", "4a", 0, 0, 0], ["N", "4b", 0.5, 0.5, 0.5]]}}, "measured": ["Measured at an unlisted temperature: a = 4.870 Å (Child et al., Physical Review 131, 922, 1963; COD 1537714). The relaxed volume is 3.5% smaller."], "notes_on_the_results": {"notes": ["Relaxed HoN: space group Fm-3m, 2 atoms in the primitive cell, 13.94 Å³ per atom, 10.66 g/cm³", "Neighbours: Ho has 6 N at 2.41 Å and 12 Ho at 3.40 Å [HoN₆ octahedron]. N has 6 Ho at 2.41 Å.", "Formation energy: −1.980 eV per atom, from hcp Ho (space group P6_3/mmc, with weak ferromagnetic 5d moments in HSEsol) and N₂ molecules.", "Magnetism: no moments. Ho's 4f moment is left out, since its 4f electrons are held in the core.", "r²SCAN had relaxed the crystal to 14.26 Å³ per atom.", "Band gap (HSEsol): 0.75 eV, indirect, from Γ to X. The least direct gap is 1.20 eV, at X. On this structure r²SCAN's gap is 0.35 eV, and its least direct gap is 0.74 eV."]}, "run_times": {"this_calculation": ["Our DFT code, r²SCAN single point, 5 runs (2 atoms): from 1 s (11×11×11 k-mesh) to 2 s (3,456 k-points) on 4 vCPUs, summing to 7 s.", "Our DFT code, r²SCAN relaxation (2 atoms, 9×9×9 k-mesh, 5 steps): 3 s on 4 vCPUs (Intel Xeon).", "Our DFT code, HSEsol relaxation (2 atoms, 7×7×7 k-mesh, 5 steps): 21 s on 16 vCPUs (AMD EPYC).", "Our DFT code, r²SCAN single point with band energies, 2 runs (2 atoms, 9×9×9 k-mesh): 1 s (bands at 145 k-points) and 1 s (bands at 5 k-points) on 4 vCPUs (AMD EPYC).", "Our DFT code, HSEsol single point (2 atoms, 8×8×8 k-mesh): 4 s on 16 vCPUs (AMD EPYC).", "Together these used 7.5 vCPU-minutes."]}}